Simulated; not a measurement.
{"formula": "Rb2KInF6", "space_group": "I4/m", "property": "point defect", "of": {"defect": "In vacancy"}, "method": {"name": "r²SCAN supercell at one k-point, searched from several starting structures in PBEsol, corrected for its size, and set against HSE06's band edges", "program": "VASP 6.6.1, with our DFT code for the band edges and the permittivity, and pydefect 0.10.1 for the correction"}, "notes": ["Charges from +1 to −3 were calculated, in a supercell of 60 atoms whose images lie 11.1 Å apart. There, at one mean-value k-point, away from Γ, VASP relaxed ten defect structures with PBEsol, and then, with r²SCAN, the best at each charge that the defect held. A relaxation stops, often at its first step in the second functional, once it is predicted to gain under 4 meV more in the first or 8 meV in the second, and that gain is counted. One that runs out of steps may have up to 50 meV left. The size correction (after Kumagai and Oba) uses a static permittivity of 5.7 to 8.7 by axis.", "The remaining notes are on the crystal's structure and ground state.", "The gap of a halide in r²SCAN is typically 25 to 35% too narrow, by our tests."], "caution": "Some of these results are doubtful; see the notes after them.", "values": {"stable_charges": null, "transition_levels": null, "formation_energy_with_fermi_level_at_valence_band_top_eV": null, "formation_energy_with_fermi_level_in_mid_gap_eV": null}, "structure": {"cell": {"a": 6.35, "c": 9.264}, "sites": [["Rb", "4d", 0, 0.5, 0.25], ["K", "2a", 0, 0, 0], ["In", "2b", 0, 0, 0.5], ["F", "4e", 0, 0, 0.2748], ["F", "8h", 0.2148, 0.3396, 0]], "relaxed_in": "r²SCAN", "starting_structure": "a measured one from the Crystallography Open Database"}, "ground_state": {"method": "r²SCAN", "program": "our DFT code", "energy_above_hull_meV_per_atom": 0, "magnetic_order": "none"}, "notes_on_the_results": {"notes": ["The band edges are HSE06's, by our DFT code, 7.6 eV apart. Aligned by the mean electrostatic potential, HSE06's valence-band top lies 0.97 eV below r²SCAN's, and its conduction-band bottom 0.29 eV above r²SCAN's, whose gap is 6.36 eV with the supercell's settings. Unless it is said below, a deep level stays put while those edges move, so its depth changes by that edge's shift.", "The defect's levels aren't settled, since at a charge of −1 a run didn't finish or didn't settle, and at a charge of −3 the whole cell rearranged. Started from the same rearrangement, the perfect supercell gains nothing that matters in PBEsol, so the rearrangement is the defect's own, and reaches too far for this cell.", "These further numbers aren't settled. A state at a charge of −3 isn't counted, since the whole cell rearranged. r²SCAN has only that state, and so no level. The formation energy in mid-gap is then 1.50 eV, under the conditions of growth that favour the defect most.", "Another form of this crystal is 2 meV per atom lower, so this one may be unstable to a distortion that this supercell can't hold."], "on_the_method": {"known_error": "This sort of defect wasn't checked systematically, but donors' levels deeper than 0.1 eV were 0.4 eV from measured ones on average, and anion vacancies' 0.6 eV; formation energies were 0.5 eV off for Schottky and Frenkel pairs, nearly all in halides, and a like calculation of neutral oxygen vacancies was 0.8 eV off."}}, "run_times": {"this_property": ["Our DFT code, r²SCAN single point (10 atoms, 4×4×4 k-mesh): 6 s on 4 vCPUs (AMD EPYC).", "Our DFT code, HSE06 single point with band energies (10 atoms, 3×3×3 k-mesh, bands at 2 k-points): 20 s on 16 vCPUs (AMD EPYC).", "Our DFT code, r²SCAN single point with band energies (10 atoms, 5×5×5 k-mesh, bands at 4 k-points): 12 s on 4 vCPUs (AMD EPYC).", "Our DFT code, r²SCAN DFPT Γ-point phonons, permittivity and Born charges with their ground state (10 atoms, 4×4×4 k-mesh, further k-points of its own for the field's response): 21 s on 16 vCPUs (AMD EPYC).", "pydefect, finite-size charge corrections, 4 runs: 2 to 4 s each on 4 vCPUs, summing to 11 s.", "Its runs, timed or not, include those on the perfect crystal, and any on an element, but not those behind its hull of competing phases."]}}